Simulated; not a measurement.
{"material": "rutile TiO₂ with 1 Sc for Ti and 1 interstitial H in 16 formula units, in the lowest arrangement found, stress-free", "wanted": "its energy against competing phases", "series": ["rutile TiO₂ with 1 M for Ti and 1 interstitial H in 16 formula units, in the lowest arrangement found, stress-free: M changes", "rutile TiO₂ with n times 1 Sc for Ti and 1 interstitial H, in the lowest arrangement found, stress-free: the share changes", "rutile TiO₂ with 1 Sc for Ti in 16 formula units, made neutral, in the lowest arrangement found, stress-free: what makes it neutral changes"], "method": "Plane-wave PAW DFT in VASP 6.6.1 (a patched build, r10), at 0 K and without spin, in a neutral periodic cell, Ti₁₅ScHO₃₂. It has a cutoff of 600 eV, mostly the GW potentials, a correction for Pulay stress, and 8 k-points, moved a quarter of a step off Γ. The learned potential PET-MAD relaxed all 10 distinct arrangements of the added and missing atoms. It then searched for distortions from 214 shaken starts, and PBEsol relaxed its lowest 6 minima and went on from the lowest. The arrangements had two searches, of which the second and longer favoured symmetric ones, and replaced the first only if PBEsol put it 3 meV per formula unit lower. Each functional relaxed the atoms and the lattice itself, and went on downhill wherever a vibration at Γ was unstable, alone or with a strain, whose stiffness was taken from the learned potential. So only distortions with this cell's period were tried. Each other phase has its own search and relaxations, in a cell and on a k-mesh of its own. HSE06's energies are for the r²SCAN+rVV10 structures, as PBEsol's on a fine k-mesh plus the hybrid's change from it on a coarse one.", "definitions": "A formula unit is that of the undoped host, TiO₂, with its share of any added or missing atoms. Energies have no zero-point or thermal part, and no surfaces. A cell's framework is the bonds of the cations on Ti's sites, up to 1.3 times each one's mean length. The cell counts as its phase while it keeps most of the ideal framework's bonds, gains few others, and keeps roughly its shape, so it may be tilted, distorted, or rebuilt around a dopant. Coordinations are Hoppe's effective ones.", "known_errors": ["Against measurements, where the first method is judged by marks that were set beforehand.", "The enthalpy from undoped rutile to anatase, brookite and α-PbO₂-type TiO₂, in r²SCAN+rVV10, PBEsol, the LDA and HSE06: 3 changes are off by 169%, 287%, 240% and 305% of their mean size (mark 50%); the sign is right in 0, 0, 0 and 0 of 3 (mark 100%). That misses.", "Every method here puts undoped anatase, brookite and α-PbO₂-type TiO₂ below rutile, though all three are measured to lie above it.", "In four cases, finer k-meshes moved these energies by up to 1.5 meV per formula unit (6% of that difference), and HSE06's by up to 4 meV (1% of that one).", "A doped cell is one arrangement, and not an average over them. So the arrangement, and the cell's shape, can decide the sign of a change, and of a trend with the share.", "The learned potential slightly favours polar forms. Of the first 135 cells that were searched again from another seed, two ended lower, by 1 and 4 meV per formula unit. "], "the anatase phase's energy over the rutile one's, in meV per formula unit": {"r²SCAN+rVV10": 6.6, "PBEsol": -50.7, "LDA": -23.7, "HSE06": -79.7, "methods_agree_on_the_sign": "no"}, "changes": {"from": "rutile TiO₂, stress-free", "the anatase phase's energy over the rutile one's, in meV per formula unit": {"r²SCAN+rVV10": 10.9, "PBEsol": 12.1, "LDA": 10.9, "HSE06": 11.6, "methods_agree_on_the_sign": "yes"}}, "each_phase_in_r²SCAN+rVV10": {"rutile": {"space_group": "P1", "a_b_c_A": [4.57, 4.643, 2.97], "volume_per_formula_unit_A3": 31.5, "mean_bond_A_and_coordination": {"Ti": [1.951, 5.8], "Sc": [2.076, 6.0], "H": [0.98, 1.0]}, "framework's_bonds": {"ideal": 96, "lost": 0, "new": 0}, "largest_shift_from_an_ideal_site_A": 0.21, "HSE06_gap_eV": 3.47}, "anatase": {"space_group": "Pm", "a_b_c_A": [3.785, 3.794, 9.59], "volume_per_formula_unit_A3": 34.43, "mean_bond_A_and_coordination": {"Ti": [1.944, 5.9], "Sc": [2.063, 5.9], "H": [0.975, 1.0]}, "framework's_bonds": {"ideal": 96, "lost": 0, "new": 0}, "largest_shift_from_an_ideal_site_A": 0.47, "HSE06_gap_eV": 3.74}}, "run_times": ["a search with the learned potential PET-MAD, 2 runs (49 atoms): 269 to 342 s each on 16 vCPUs (AMD EPYC).", "a search with the learned potential PET-MAD, 2 runs (49 atoms): 246 to 449 s each on 32 vCPUs (AMD EPYC, Intel Xeon).", "PBEsol relaxation in VASP, 16 runs (49 atoms): 254 to 1,290 s each on 32 vCPUs (AMD EPYC, Intel Xeon).", "PBEsol forces on displaced atoms in VASP, 32 runs (49 atoms): 1,162 to 3,842 s each on 32 vCPUs (AMD EPYC, Intel Xeon).", "r²SCAN+rVV10 relaxation in VASP, 4 runs (49 atoms): 1,006 to 1,996 s each on 32 vCPUs (AMD EPYC, Intel Xeon).", "PBEsol permittivity and Born charges by perturbation theory in VASP, 3 runs (49 atoms): 1,402 to 3,935 s each on 32 vCPUs (AMD EPYC, Intel Xeon).", "r²SCAN+rVV10 forces on displaced atoms in VASP, 18 runs (49 atoms): 751 to 1,780 s each on 32 vCPUs (AMD EPYC, Intel Xeon).", "r²SCAN+rVV10 relaxation under constant forces in VASP, 6 runs (49 atoms): 1,038 to 3,595 s each on 32 vCPUs (AMD EPYC, Intel Xeon).", "r²SCAN+rVV10 levels on a fine mesh in VASP (49 atoms): 1,258 s on 32 vCPUs (Intel Xeon).", "PBEsol relaxation under constant forces in VASP, 3 runs (49 atoms): 1,043 to 1,314 s each on 32 vCPUs (AMD EPYC, Intel Xeon).", "PBEsol levels on a fine mesh in VASP, 3 runs (49 atoms): 553 to 1,193 s each on 32 vCPUs (AMD EPYC, Intel Xeon).", "LDA relaxation in VASP, 2 runs (49 atoms): 486 to 1,065 s each on 32 vCPUs (AMD EPYC).", "LDA forces on displaced atoms in VASP, 9 runs (49 atoms): 221 to 2,010 s each on 32 vCPUs (AMD EPYC, Intel Xeon).", "LDA permittivity and Born charges by perturbation theory in VASP (49 atoms): 3,615 s on 32 vCPUs (AMD EPYC).", "LDA relaxation under constant forces in VASP, 2 runs (49 atoms): 900 to 1,249 s each on 32 vCPUs (AMD EPYC).", "LDA levels on a fine mesh in VASP (49 atoms): 893 s on 32 vCPUs (AMD EPYC).", "HSE06 single point in VASP, 2 runs (49 atoms): 1,743 to 2,201 s each on 32 vCPUs (AMD EPYC).", "dielectric-dependent hybrid single point in VASP (49 atoms): 1,437 s on 32 vCPUs (AMD EPYC)."]}